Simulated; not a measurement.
{"material": "amorphous La₀.₇Si₀.₃O₁.₆₅ on monolayer MoS₂", "family": "amorphous insulators on monolayer channels", "design": {"channel": "MoS2", "host": "La", "guest": "Si", "share": 0.3, "nitrogen": 0}, "what": "one cell of amorphous La₀.₇Si₀.₃O₁.₆₅", "formula": "La26O61Si11", "method": "Quenched from the melt with the learned potential PET-MAD, which also gave the vibrations, and relaxed with its cell in r²SCAN (our DFT code). The gap with vibrations is from one snapshot, so its difference from the gap at rest is noisy. A gap is at Γ. It passes over one filled level for every 20 anions, and up to as many empty ones that are spread over fewer than ten atoms. The optical permittivity is from r²SCAN in VASP.", "check_against_measurements": {"summary": "This method failed its check, against 20 barriers for holes by photoemission on MoS₂ and WS₂ of one or more layers. A change of insulator was 1.31 eV off (root mean square), where 0.5 was allowed and predicting no change gives 1.28. The values were 1.0 eV off, and the worst, one each of TiO₂ and ZnO, 2.5 eV. Three changes of channel on silica were 0.95 eV off, against 0.57. Six conduction edges by internal photoemission were from 0.4 eV too low to 1.4 eV too high. These figures are from before hydrogen was tethered to the anions in the melt. The channel's gap, which the barrier for electrons subtracts, is unchecked, as are the density, the permittivity and the bonds.", "properties": {}}, "caveats": ["By our own rule, a cell is partly crystallised if its cations' strongest Bragg peak is over half a perfect crystal's. Glassy ones have 0.15 to 0.4 of it, and some lie between.", "The hybrid's gaps of these glasses can miss those of real films by about 2 eV either way. Silica's is 9.9 eV against a measured 8.9 (Afanas'ev and Stesmans, 2000)."], "quench_ps": 13.8, "partly_crystallised": false, "density_g_cm3": 5.293, "optical_permittivity_zz": 3.641, "gap_ev": {"r2scan": 4.277, "hse06": 5.364, "dielectric_dependent_pbe0": 6.33, "dielectric_dependent_pbe0_with_vibrations": 6.1}, "cations": {"La": {"anions_around": 7.115, "median_bond_angstrom": 2.522}, "Si": {"anions_around": 4.0, "median_bond_angstrom": 1.628}}, "largest_force_left_ev_angstrom": 0.031, "structure_from_learned_potential": {"lattice_angstrom": [[11.56, 0.0, 0.0], [0.0, 11.56, 0.0], [0.0, 0.0, 11.56]], "sites_fractional": [["La", 0.6312, 0.449, 0.6853], ["O", 0.9618, 0.5929, 0.537], ["O", 0.0708, 0.5813, 0.338], ["Si", 0.9618, 0.645, 0.4072], ["La", 0.0408, 0.463, 0.6849], ["La", 0.6324, 0.8953, 0.7831], ["Si", 0.8804, 0.4425, 0.8925], ["La", 0.6629, 0.5294, 0.2893], ["O", 0.5607, 0.528, 0.1096], ["O", 0.3053, 0.1238, 0.0236], ["O", 0.0402, 0.3299, 0.2075], ["La", 0.2151, 0.168, 0.2135], ["O", 0.4911, 0.9074, 0.6092], ["O", 0.8027, 0.5247, 0.981], ["O", 0.8927, 0.1357, 0.5793], ["Si", 0.3836, 0.4432, 0.3268], ["La", 0.2402, 0.7199, 0.2318], ["O", 0.2684, 0.5622, 0.6535], ["La", 0.406, 0.2797, 0.8199], ["Si", 0.4335, 0.1469, 0.0771], ["O", 0.56, 0.7059, 0.4105], ["O", 0.5785, 0.6668, 0.6545], ["O", 0.2517, 0.8121, 0.4136], ["O", 0.2948, 0.3524, 0.2639], ["Si", 0.3122, 0.4444, 0.5913], ["La", 0.7874, 0.182, 0.7733], ["O", 0.6815, 0.541, 0.5035], ["O", 0.894, 0.0127, 0.3247], ["La", 0.5743, 0.1786, 0.359], ["La", 0.785, 0.9696, 0.5126], ["La", 0.3098, 0.9679, 0.864], ["O", 0.1865, 0.9586, 0.2018], ["Si", 0.6366, 0.6738, 0.524], ["O", 0.2546, 0.7918, 0.7768], ["La", 0.8774, 0.1964, 0.2165], ["La", 0.1718, 0.762, 0.6004], ["O", 0.32, 0.47, 0.4519], ["La", 0.3555, 0.4775, 0.0514], ["O", 0.977, 0.7848, 0.4168], ["O", 0.0422, 0.0905, 0.092], ["La", 0.9629, 0.5146, 0.1543], ["O", 0.7532, 0.3081, 0.6076], ["O", 0.6361, 0.9855, 0.3721], ["O", 0.7808, 0.3906, 0.1943], ["O", 0.7437, 0.7647, 0.5306], ["Si", 0.5024, 0.0484, 0.6186], ["La", 0.5287, 0.7478, 0.0677], ["O", 0.4305, 0.3915, 0.6404], ["O", 0.342, 0.6634, 0.9909], ["O", 0.1308, 0.6004, 0.1003], ["O", 0.203, 0.353, 0.597], ["O", 0.37, 0.5615, 0.2549], ["La", 0.1084, 0.1509, 0.6223], ["O", 0.4674, 0.2773, 0.0372], ["La", 0.6521, 0.3656, 0.0246], ["La", 0.8567, 0.7094, 0.7063], ["O", 0.048, 0.6662, 0.7375], ["O", 0.6982, 0.1532, 0.1182], ["O", 0.6278, 0.2946, 0.8214], ["O", 0.4434, 0.0854, 0.7409], ["O", 0.7157, 0.0423, 0.9117], ["O", 0.4528, 0.1062, 0.5006], ["O", 0.6434, 0.07, 0.6361], ["O", 0.1425, 0.905, 0.9809], ["O", 0.9923, 0.8618, 0.1501], ["La", 0.117, 0.7024, 0.9254], ["O", 0.4288, 0.1326, 0.2167], ["La", 0.0983, 0.2462, 0.9266], ["La", 0.0828, 0.955, 0.3851], ["O", 0.849, 0.3135, 0.938], ["La", 0.4569, 0.8807, 0.3944], ["O", 0.0008, 0.2678, 0.7551], ["La", 0.8152, 0.8442, 0.2401], ["O", 0.75, 0.6928, 0.1103], ["O", 0.8201, 0.9001, 0.7073], ["O", 0.8554, 0.6247, 0.3152], ["Si", 0.847, 0.2566, 0.5181], ["O", 0.511, 0.3889, 0.3422], ["O", 0.2504, 0.3642, 0.9169], ["Si", 0.7864, 0.6703, 0.9771], ["O", 0.1103, 0.953, 0.584], ["O", 0.476, 0.4793, 0.869], ["O", 0.6903, 0.7072, 0.8827], ["O", 0.0162, 0.4667, 0.9113], ["O", 0.5181, 0.0528, 0.0162], ["O", 0.1367, 0.1624, 0.3959], ["O", 0.4756, 0.8358, 0.888], ["La", 0.4156, 0.657, 0.7947], ["O", 0.679, 0.9184, 0.1028], ["O", 0.7809, 0.2247, 0.3978], ["La", 0.12, 0.3816, 0.3902], ["O", 0.4173, 0.8125, 0.2107], ["O", 0.2065, 0.1377, 0.7969], ["Si", 0.6597, 0.0412, 0.0402], ["O", 0.9614, 0.3372, 0.5041], ["O", 0.8402, 0.4842, 0.7644], ["Si", 0.0855, 0.9538, 0.0995], ["O", 0.91, 0.7151, 0.9335]]}, "structure_after_r2scan": {"lattice_angstrom": [[11.478, 0.233, -0.207], [0.233, 11.283, 0.048], [-0.207, 0.048, 11.87]], "sites_fractional": [["La", 0.6249, 0.4245, 0.6706], ["O", 0.021, 0.5652, 0.5021], ["O", 0.0795, 0.5971, 0.3047], ["Si", 0.9785, 0.6442, 0.392], ["La", 0.9833, 0.451, 0.6596], ["La", 0.6048, 0.9457, 0.8142], ["Si", 0.8708, 0.4517, 0.8934], ["La", 0.67, 0.5199, 0.2948], ["O", 0.5585, 0.5295, 0.1116], ["O", 0.3022, 0.1246, 0.0177], ["O", 0.0444, 0.3346, 0.2048], ["La", 0.2149, 0.1668, 0.2125], ["O", 0.5523, 0.9179, 0.6033], ["O", 0.7953, 0.532, 0.9841], ["O", 0.8927, 0.1185, 0.5709], ["Si", 0.3841, 0.4419, 0.3342], ["La", 0.2338, 0.7264, 0.2259], ["O", 0.2917, 0.574, 0.6493], ["La", 0.4078, 0.2745, 0.8216], ["Si", 0.4312, 0.1483, 0.0717], ["O", 0.5867, 0.7014, 0.418], ["O", 0.591, 0.6462, 0.6525], ["O", 0.2483, 0.8023, 0.4121], ["O", 0.2971, 0.351, 0.2695], ["Si", 0.3073, 0.4451, 0.5926], ["La", 0.8059, 0.1694, 0.7771], ["O", 0.7051, 0.5233, 0.506], ["O", 0.888, 0.0204, 0.3286], ["La", 0.5708, 0.1679, 0.3579], ["La", 0.7619, 0.9624, 0.5255], ["La", 0.2817, 0.9566, 0.8681], ["O", 0.1838, 0.9569, 0.206], ["Si", 0.6593, 0.6586, 0.5325], ["O", 0.2397, 0.7807, 0.7772], ["La", 0.8789, 0.2062, 0.2261], ["La", 0.1548, 0.7459, 0.597], ["O", 0.3193, 0.465, 0.4552], ["La", 0.35, 0.4776, 0.0621], ["O", 0.9786, 0.783, 0.4237], ["O", 0.0395, 0.0923, 0.0866], ["La", 0.966, 0.5214, 0.1456], ["O", 0.7941, 0.3179, 0.6213], ["O", 0.6368, 0.9678, 0.3649], ["O", 0.788, 0.3956, 0.1871], ["O", 0.7668, 0.7474, 0.556], ["Si", 0.5039, 0.0576, 0.5946], ["La", 0.5238, 0.7487, 0.071], ["O", 0.421, 0.3711, 0.6418], ["O", 0.3488, 0.6616, 0.9843], ["O", 0.1478, 0.5851, 0.0875], ["O", 0.1886, 0.3696, 0.5992], ["O", 0.3718, 0.5633, 0.2626], ["La", 0.1154, 0.1521, 0.6172], ["O", 0.4632, 0.2826, 0.037], ["La", 0.648, 0.3717, 0.0142], ["La", 0.83, 0.7338, 0.7461], ["O", 0.0174, 0.6622, 0.7263], ["O", 0.6894, 0.162, 0.1383], ["O", 0.6301, 0.272, 0.8101], ["O", 0.4509, 0.0818, 0.7195], ["O", 0.7359, 0.059, 0.9387], ["O", 0.4233, 0.0747, 0.4794], ["O", 0.6222, 0.1315, 0.5732], ["O", 0.1356, 0.8871, 0.9944], ["O", 0.9881, 0.8644, 0.1638], ["La", 0.1184, 0.678, 0.9139], ["O", 0.4301, 0.1272, 0.206], ["La", 0.1036, 0.256, 0.9224], ["La", 0.0812, 0.9581, 0.3874], ["O", 0.847, 0.3172, 0.9314], ["La", 0.4545, 0.8654, 0.3989], ["O", 0.9991, 0.2571, 0.7529], ["La", 0.8071, 0.8521, 0.2536], ["O", 0.7499, 0.6931, 0.1234], ["O", 0.7872, 0.939, 0.7268], ["O", 0.8597, 0.6188, 0.3196], ["Si", 0.8491, 0.2472, 0.5156], ["O", 0.5152, 0.3859, 0.3521], ["O", 0.2528, 0.3743, 0.9133], ["Si", 0.7839, 0.6816, 0.994], ["O", 0.1181, 0.9527, 0.584], ["O", 0.4957, 0.4718, 0.8645], ["O", 0.6861, 0.7357, 0.9037], ["O", 0.0084, 0.4712, 0.9081], ["O", 0.5252, 0.063, 0.0048], ["O", 0.1399, 0.1626, 0.3887], ["O", 0.4608, 0.8448, 0.8849], ["La", 0.4263, 0.6529, 0.7952], ["O", 0.6755, 0.9222, 0.1095], ["O", 0.7676, 0.2404, 0.4017], ["La", 0.1219, 0.3887, 0.39], ["O", 0.4194, 0.8106, 0.2146], ["O", 0.2137, 0.1396, 0.7933], ["Si", 0.6659, 0.0522, 0.0538], ["O", 0.9684, 0.316, 0.4919], ["O", 0.8159, 0.5, 0.7727], ["Si", 0.0785, 0.9506, 0.1049], ["O", 0.9113, 0.7162, 0.955]]}, "run_times": ["r²SCAN and HSE06 on the channel in our DFT code, 2 runs (3 to 12 atoms): 8 to 30 s each on 16 vCPUs (AMD EPYC, Intel Xeon).", "melt, quench and vibrations of the glass with PET-MAD, 6 runs (98 atoms): 1,743 to 2,119 s each on 4 vCPUs (AMD EPYC).", "r²SCAN relaxation of the glass in our DFT code, 6 runs (98 atoms): 202 to 848 s each on 16 vCPUs (AMD EPYC, Intel Xeon).", "levels of the glass in our DFT code, once with HSE06 and twice with dielectric-dependent PBE0, 6 runs (98 atoms): 207 to 514 s each on 16 vCPUs (AMD EPYC).", "melt and quench of the film with PET-MAD, 16 runs (118 atoms): 1,985 to 2,770 s each on 4 vCPUs (AMD EPYC).", "relaxation of the sheet on the film with PET-MAD and D3, 16 runs (154 atoms): 447 to 1,553 s each on 4 vCPUs (AMD EPYC).", "r²SCAN+rVV10 relaxation of the stack in our DFT code, 16 runs (154 atoms): 77 to 162 s each on 16 vCPUs (AMD EPYC, Intel Xeon)."]}